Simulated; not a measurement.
{"formula": "SrCdSi", "space_group": "P6_3/mmc", "property": "optical response and colour of a metal", "method": {"name": "r²SCAN", "program": "dft", "known_error": "In our tests on 21 metals, its reflectance near 633 nm missed the measured one by 4 percentage points in the median, but by 19 to 28 in copper, TiN and AuAl₂, and in an earlier test by 38 in VN."}, "notes": ["The spectrum is that of independent particles, without local fields or spin–orbit coupling. The free electrons' damping isn't calculated, but taken as 0.1 eV. The transitions between bands are smeared by 0.1 eV, and their lifetimes, which would smooth peaks and dips, are left out.", "A reflectance is a flat surface's at normal incidence, and the colour is that of its mirror reflection in daylight. They and ε are means over polarisations. The film is free-standing and has that mean ε, and the sunlight is AM1.5G. The sphere is far smaller than the wavelength, and a value for a range is a mean over photon energy. The dip is the lowest clear local minimum from 390 to 750 nm, and its place is only rough."], "caution": "Some of these results are doubtful; see the notes after them.", "values": {"unscreened_plasma_energy_of_free_electrons_eV": null, "polarisation_of_plasmon_and_onset": "none, as they are those of the mean ε", "lowest_plasmon_eV": null, "interband_onset_eV": null, "reflectance_percent": {"450 nm": 45, "550 nm": 54, "633 nm": 58, "650 nm": 57}, "permittivity_at_633_nm": {"ε1": 6.3, "ε2": 29}, "dip_in_reflectance": {"wavelength_nm": 400, "reflectance_percent": 36}, "interband_ε2": {"0.5 eV": 0.19, "0.75 eV": 0.02, "1 eV": 0.09, "1.25 eV": 16, "1.5 eV": 26, "2 eV": 29, "3 eV": 8.9, "5 eV": 6.6}, "colour_CIELAB": {"L*": 79, "a*": 0, "b*": 10, "C*": 10}, "sunlight_absorbed_by_an_opaque_piece_percent": 50, "daylight_through_a_10_nm_film_percent": 21, "width_of_hyperbolic_range_eV": 0.0, "absorption_of_a_small_sphere_in_water_um2_per_um3": {"400 to 700 nm": 18, "700 to 1350 nm": 2.2}, "mean_interband_ε2_from_800_to_2500_nm": 8.6}, "structure": {"cell": {"a": 4.548, "c": 8.889}, "sites": [["Sr", "2a", 0, 0, 0], ["Cd", "2c", "1/3", "2/3", 0.25], ["Si", "2d", "1/3", "2/3", 0.75]], "relaxed_in": "r²SCAN", "starting_structure": "a calculated one, made by putting other elements into a structure from the Materials Project or the Crystallography Open Database and relaxing it with the learned potential PET-OMat"}, "ground_state": {"method": "r²SCAN", "program": "dft", "energy_above_hull_meV_per_atom": 0, "magnetic_order": "none"}, "notes_on_the_results": {"notes": ["In this method it is a semimetal, whose few free carriers depend on how the Fermi level is smeared. Their plasma energy comes out about 0.9 eV (1.0 across c and 0.6 along c), which is too rough to count as a value, and the plasmon gets none either.", "Up to 8 eV, the mean ε₂ of the transitions between bands has local peaks of 29 at 1.4 eV, 30 at 1.9 eV and 12 at 3.4 eV. It is already over 1 at 0.3 eV, the lowest energy that is looked at, so no onset is given. But it falls under 1 higher up. Counting only energies below 5 eV, it stays there longest from 0.40 eV, and that stretch ends at 1.09 eV.", "At 633 nm, by axis, ε is 11 + 37i across c and −3.5 + 14i along c. Depending on the polarisation, it reflects 60% across c and 54% along c, a contrast of 6 points.", "The absorption of a small sphere of it in water has no strong, clear peak between 0.5 and 5 eV, but rises to 76 μm² per μm³ by 5 eV. The sphere's plasmon needs ε₁ near −3.5 and a small ε₂.", "From 3.42 eV to 5.14 eV, ε₁ is negative for one polarisation and positive for another, and that is the widest of several such stretches. But to count as hyperbolic it has to be larger in size than ε₂ in both, and no such range is 0.05 eV wide. Within that stretch it comes nearest at 4.06 eV, where ε is −4.9 + 10i across c and 3.1 + 6.5i along c.", "The remaining notes are on the crystal's structure and ground state.", "The ground state's bands, in r²SCAN, touch or overlap only slightly, and that functional can close a real gap."]}, "run_times": {"this_property": ["r²SCAN single point with independent-particle optics (6 atoms, 500 k-points, 89 bands, k·p interpolation between the k-points): 58 s on 4 vCPUs (Intel Xeon)."]}}